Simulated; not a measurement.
{"formula": "V3Cr3Ga2", "space_group": "R32", "property": "surface energy and work function", "of": {"face": "(1 0 -1 1)", "termination": "half a plane of V, with VCrGa at 1.20 Å beneath it as cut"}, "method": {"name": "r²SCAN on a slab", "program": "dft", "known_error": "In our r²SCAN tests on four faces of Fe and Ni, work functions were 0.25 to 1.0 eV too low, and Fe's mean surface energy matched measurement; other magnets' are untested."}, "notes": ["The slab was started in the crystal's magnetic order, and no other was tried at the face.", "The surface stress is rough: in our test on one face of a metal, it went from 0.8 to 1.9 N/m with the mesh and the thickness.", "The moments are sizes, for each element's outermost atoms, however deep those lie. Each is within a sphere whose radius is about 0.4 of its atom's shortest bond, so a change in that bond at the face changes the value by that alone.", "The cut leaves half of one plane on each side, and a face that ends in a whole plane can have very different values.", "The cut breaks 21.6 V–Cr (2.41 to 2.95 Å), 17.3 V–Ga (2.66 to 2.74 Å), 13.0 V–V (2.94 to 2.99 Å), 8.6 Cr–Ga (2.65 Å) and 4.3 Cr–Cr (2.91 Å) bonds per nm², for the two new faces together.", "The slab is bare and stoichiometric. A learned potential (PET-OMat) chose its cut and starting positions, from which r²SCAN relaxed it. A reconstruction may have been missed, and no other thickness was tried.", "The remaining notes are on the crystal's structure and ground state.", "r²SCAN puts the magnetic metals Cr, Fe and Co too low in energy beside many of their compounds, so one that has been made can seem unstable, most of all where that element is among its competing phases.", "r²SCAN can give a metal moments that are too large, or that the real one lacks, and can choose the wrong order.", "r²SCAN's large moments on V made several metals' volumes over 5% too large in our tests."], "structure": {"cell": {"a": 6.796, "c": 8.357}, "sites": [["V", "9d", 0.7463, 0, 0], ["Cr", "9e", 0.2607, 0, 0.5], ["Ga", "6c", 0, 0, 0.2554]], "relaxed_in": "r²SCAN", "starting_structure": "a calculated one from the Open Quantum Materials Database", "slab": {"atoms": 48, "thickness_A": 14.4, "surface_cell": {"a": 6.8, "b": 6.81, "gamma": 90.0}}}, "values": {"surface_energy_J_per_m2": 2.12, "work_function_eV": 3.94, "tensile_surface_stress_averaged_over_directions_N_per_m": 1.2, "outer_atoms_move_out_from_slab_middle_A": {"V": -0.05}, "moment_within_spheres_of_topmost_atoms_μB": {"V": 2.18, "Cr": 2.88}, "their_moment_within_spheres_in_the_crystal_μB": {"V": 1.74, "Cr": 2.47}}, "ground_state": {"method": "r²SCAN", "program": "dft", "energy_above_hull_meV_per_atom": 42, "magnetic_order": "ferrimagnetic"}, "notes_on_the_results": {"notes": ["Another cut of this face gives 2.13 J/m², as the mean of its two sides.", "Another cut of this face gives 2.1 J/m²."]}, "run_times": {"this_property": ["The learned potential PET-OMat, first guess at the structure, which DFT may not use (8 atoms): 8 s on 4 vCPUs (Intel Xeon).", "The learned potential PET-OMat, screening and relaxations of candidate slabs, 3 runs (at most 96 atoms): from 53 s (1 face) to 2.6 min (12 faces) on 16 vCPUs, summing to 4.5 min.", "r²SCAN relaxation in a fixed cell, 8 runs (spin-polarised, cell with vacuum): from 79 s (24 atoms, 48 k-points, 6 steps) to 10 min (48 atoms, 24 k-points, 5 steps) on 16 vCPUs, summing to 37 min.", "r²SCAN single point, 14 runs (spin-polarised): from 62 s (16 atoms, 896 k-points) to 11 min (48 atoms, 48 k-points, cell with vacuum) on 16 vCPUs, summing to 53 min.", "Together these used 25 vCPU-hours.", "These runs were for 8 cuts of its faces together."]}}